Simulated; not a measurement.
{"formula": "CdSiAs2", "space_group": "I-42d", "property": "core-level shift in X-ray photoemission", "of": {"line": "Cd 3d", "reference": "cadmium, in space group 194"}, "method": {"name": "r²SCAN without spin–orbit coupling, with a core electron taken out of one atom in a supercell of 64 atoms, and the valence electrons relaxed (ΔSCF). Our own script subtracts the reference crystal's result", "program": "VASP 6.6.1, with our DFT code and pydefect 0.10.1 for a charged supercell's images", "known_error": "In our tests on 31 lines of mostly covalent crystals with a gap and no oxygen or halogen, it missed the measured shifts by 0.3 eV on average, usually too high, and by about 0.9 in diamond, AlN and ZnS, while in ionic oxides most shifts were about 1 eV too high."}, "notes": ["The hole leaves the supercell charged. The screening part includes a correction of +0.16 eV for its periodic images, with the electrons' permittivity of 11.3 to 11.4 that our DFT code gives in r²SCAN.", "Counted from the valence band's top, as the known error's measurements of such crystals are too, a shift tells as much of that top as of the atom's charge. Counted from the Fermi level, as most spectra are, the line would lie higher by up to that top's real distance from the conduction band. The top is r²SCAN's, whose error differs between kinds of state, so a small shift between two crystals with unlike tops may be the functional's.", "A positive shift is a higher binding energy than the reference's. The initial-state part is from the level's depth in the ground state, and the screening part is positive where the hole is screened less well than in the reference. Satellites, vibrations and surfaces are left out.", "The level's depth is from the crystal's own cell, and the screening part from two runs of the supercell with the same settings, with the hole and without. There the hole's atom is a species of its own, and the others may have softer PAW files.", "The reference was calculated at its measured structure."], "structure": {"cell": {"a": 5.918, "c": 10.937}, "sites": [["Cd", "4a", 0, 0, 0], ["Si", "4b", 0, 0, 0.5], ["As", "8d", 0.2905, 0.25, 0.125]], "relaxed_in": "r²SCAN", "starting_structure": "a calculated one from the Materials Project"}, "values": {"binding_energy_from_the_valence_band_top_eV": 404.61, "binding_energy_shift_eV": -0.59, "initial_state_part_eV": -1.17, "screening_part_eV": 0.58, "counted_from": "the valence band's top", "reference_counted_from": "the Fermi level"}, "ground_state": {"method": "r²SCAN", "program": "our DFT code", "energy_above_hull_meV_per_atom": 0, "magnetic_order": "none"}, "notes_on_the_results": {"notes": ["The remaining notes are on the crystal's structure and ground state.", "At its size, the gap in r²SCAN is typically 20 to 40% too narrow, by our tests, and can be under half the real one."]}, "run_times": {"this_property": ["Our DFT code, r²SCAN DFPT permittivity and Born charges with their ground state (8 atoms, 200 k-points, further k-points of its own for the field's response): 34 s on 16 vCPUs (AMD EPYC).", "pydefect, image-charge correction: 2 s on 4 vCPUs (AMD EPYC).", "Its runs, timed or not, include those on its reference."]}}